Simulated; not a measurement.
{"formula": "LiNpBr5", "space_group": "C2/c", "property": "Bader charges", "method": {"name": "r²SCAN+U (U = 1 eV on Np), with Bader's analysis of the density", "program": "our DFT code", "known_error": "In our tests on over 100 crystals, our DFT code's and VASP's mean charges of an element differed by 0.01 e in the median, and by about 0.3 e at most, in perchlorates, where our DFT code's match a calculation with all the electrons."}, "notes": ["A Bader charge is not an oxidation state: in a salt it's usually smaller, and in an alloy it also counts how the atoms share the space.", "Our own script averages the atoms' charges, and gives any maximum of the density on a bond between two like atoms of a non-metal or metalloid to those atoms.", "The values leave out spin–orbit coupling.", "The remaining notes are on the crystal's structure and ground state.", "The ground state's moments on neptunium are the spins alone, without the orbital moments that spin–orbit coupling brings. The real moments on neptunium, and their order, may be quite different, or they may vanish.", "With spin–orbit coupling a gap in r²SCAN+U is usually too narrow, so it needn't be nearer the real one than the gap without.", "r²SCAN+U can choose the wrong magnetic order, or give one to a crystal that really has none."], "caution": "The crystal's structure or ground state is in some doubt; see the notes after the results.", "values": {"mean_charges_e": {"Li": 0.9, "Np": 2.19, "Br": -0.62}, "mean_basin_volumes_Å3": {"Li": 4.0, "Np": 19.8, "Br": 42.6}}, "structure": {"cell": {"a": 10.738, "b": 10.093, "c": 10.635, "beta": 118.23}, "sites": [["Li", "4e", 0, 0.1314, 0.25], ["Np", "4c", 0.25, 0.25, 0], ["Br", "4e", 0, 0.67, 0.25], ["Br", "8f", 0.1173, 0.3015, 0.1598], ["Br", "8f", 0.1711, 0.011, 0.473]], "relaxed_in": "r²SCAN+U (U = 1 eV on Np)", "starting_structure": "a calculated one from the Alexandria database"}, "ground_state": {"method": "r²SCAN+U", "program": "our DFT code", "energy_above_hull_meV_per_atom": 40, "magnetic_order": "antiferromagnetic", "kind_of_order_is_decided_in_this_method": false}, "notes_on_the_results": {"notes": ["The basins leave out 7% of the cell, where the density is under 0.001 electrons per bohr³.", "The remaining notes are on the crystal's structure and ground state.", "The magnetic order is undecided, since the lowest states are too close to rank with confidence.", "The gap depends on the order: in r²SCAN+U and on the same k-points, another state, with a net moment of 3.0 μB per formula unit, has a gap that is 0.23 eV narrower."]}, "run_times": {"this_property": ["Our DFT code, r²SCAN+U single point with Bader charges (14 atoms, 98 k-points, spin-polarised): 1.7 min on 16 vCPUs (Intel Xeon)."]}}